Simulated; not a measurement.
{"formula": "YBi(BO3)2", "space_group": "R-3", "property": "dielectric response", "method": {"name": "r²SCAN perturbation theory, at 0 K", "program": "dft", "known_error": "In our tests of r²SCAN on salts of Pb or Bi, without spin–orbit coupling, the static permittivity was typically 17% from the measured one and up to 68% (12 crystals), and no electronic permittivity under 10 was compared with a measurement."}, "notes": ["The indices and the reflectance, at normal incidence, hold well below the gap and above the vibrations, and the polarisability is by Clausius and Mossotti's relation. A single permittivity is a mean over directions, and the single index and the reflectance follow from the mean electronic permittivity. The principal indices are listed lowest first, and the birefringence is their spread.", "Tensors have x along a and y in the plane of a and b, and a Born tensor is that of the atom at its site's listed position, with a row for each direction of the field.", "The listed frequencies are harmonic, at Γ and transverse, with each degenerate set given once. Stability away from Γ wasn't calculated.", "The remaining notes are on the crystal's structure and ground state.", "With spin–orbit coupling a gap in r²SCAN is usually too narrow, so it needn't be nearer the real one than the gap without."], "structure": {"cell": {"a": 5.052, "c": 16.888}, "sites": [["Y", "3a", 0, 0, 0], ["Bi", "3b", 0, 0, 0.5], ["B", "6c", 0, 0, 0.2512], ["O", "18f", 0.0155, 0.2802, 0.7485]], "relaxed_in": "r²SCAN", "starting_structure": "a calculated one, made by putting other elements into a structure from the Materials Project or the Crystallography Open Database and relaxing it with the learned potential PET-OMat"}, "values": {"static_permittivity": 20.7, "electronic_permittivity": 3.82, "ionic_permittivity": 16.9, "refractive_index": 1.95, "principal_refractive_indices": [1.878, 1.991, 1.991], "birefringence": 0.112, "reflectance_below_the_gap": 0.104, "electronic_polarisability_Å3_per_formula_unit": 14.4, "static_permittivity_tensor": [[22.8, 0, 0], [0, 22.8, 0], [0, 0, 16.6]], "electronic_permittivity_tensor": [[3.96, 0, 0], [0, 3.96, 0], [0, 0, 3.53]], "born_charges_e": [{"site": "Y", "mean": 4.16, "tensor": [[3.91, 0.19, 0], [-0.19, 3.91, 0], [0, 0, 4.64]]}, {"site": "Bi", "mean": 4.54, "tensor": [[4.57, 0.09, 0], [-0.09, 4.57, 0], [0, 0, 4.48]]}, {"site": "B", "mean": 2.27, "tensor": [[3.17, -0.54, 0], [0.54, 3.17, 0], [0, 0, 0.47]]}, {"site": "O", "mean": -2.21, "tensor": [[-2.4, 0.65, 0.91], [0.39, -2.55, 0.19], [0.71, 0.33, -1.68]]}], "infrared_active_frequencies_cm-1": [78, 115, 125, 195, 248, 255, 585, 721, 927, 1200], "permittivity_that_each_adds": [4.94, 1.6, 3.15, 1.01, 1.62, 3.78, 0.07, 0.11, 0.0, 0.63], "other_optical_frequencies_cm-1": [194, 221, 352, 433, 610, 741, 933, 1239], "highest_polar_longitudinal_frequency_cm-1": 1345}, "ground_state": {"method": "r²SCAN", "program": "dft", "energy_above_hull_meV_per_atom": 23, "magnetic_order": "none"}, "notes_on_the_results": {"notes": ["Of the 16.9 that the ions add to the mean permittivity, 4.94 comes from the vibration at 78 cm⁻¹ (kinetic energy 82% O and 10% Y), 3.78 from that at 255 cm⁻¹ (57% O and 36% Y) and 3.15 from that at 125 cm⁻¹ (43% Bi, 32% Y and 23% O). The polar vibrations' mean frequency, weighted by what each adds and taken over inverse squares, is 117 cm⁻¹.", "The lowest optical vibration's kinetic energy is 82% O and 10% Y, and the highest one's 75% B and 25% O.", "The structure's symmetry forbids piezoelectricity.", "The remaining notes are on the crystal's structure and ground state.", "Without spin–orbit coupling, a wide gap in r²SCAN of an oxide of Bi is typically within about 10% of the measured edge of absorption."]}, "run_times": {"this_property": ["r²SCAN DFPT Γ-point phonons, permittivity and Born charges with their ground state (10 atoms, 81 k-points, further k-points of its own for the field's response): 17 s on 16 vCPUs (AMD EPYC)."]}}